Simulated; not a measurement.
{"formula": "Cr(NH3)2F3", "space_group": "C2/m", "property": "altermagnetism and spin splitting", "method": {"name": "r²SCAN+U+rVV10 (U = 1 eV on Cr)", "program": "dft", "known_error": "Its classing of a given order agreed with a second analysis for all 137 antiferromagnets in our tests, so it is as sure as the calculated order and structure."}, "notes": ["These values belong to the calculated collinear order, which may well not be the real one, and another order would have others.", "The remaining notes are on the crystal's structure and ground state.", "In our tests on oxides, the gap in r²SCAN with a U missed measured ones by 0.5 eV on average, and was about as often too wide as too narrow.", "r²SCAN+U+rVV10 can choose the wrong magnetic order, or give one to a crystal that really has none."], "structure": {"cell": {"a": 9.836, "b": 3.895, "c": 6.816, "beta": 131.95}, "sites": [["Cr", "2a", 0, 0, 0], ["N", "4i", 0.2819, 0, 0.2866], ["H", "4i", 0.3317, 0, 0.474], ["H", "8j", 0.1613, 0.292, 0.7271], ["F", "2b", 0, 0.5, 0], ["F", "4i", 0.015, 0, 0.738]], "relaxed_in": "r²SCAN+U+rVV10 (U = 1 eV on Cr)", "starting_structure": "a calculated one, made by putting other elements into a structure from the Materials Project or the Crystallography Open Database and relaxing it with the learned potential PET-OMat"}, "values": {"is_altermagnet": false, "largest_spin_moment_within_a_sphere_μB": 2.38}, "ground_state": {"method": "r²SCAN+U+rVV10", "program": "dft", "energy_above_hull_meV_per_atom": 3, "magnetic_order": "antiferromagnetic"}, "notes_on_the_results": {"notes": ["In the calculated order, spins are opposed in all of the Cr–Cr pairs at 3.89 Å and in half at 5.29 Å. The real crystal's pattern can be another.", "It isn't an altermagnet, since a translation takes one spin's atoms to the other's, which makes the two spins' bands the same at every k-point. None of the orders that were searched is one."]}}